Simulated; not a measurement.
{"formula": "YScCo2Al", "space_group": "Imm2", "property": "plasma frequency and Fermi velocity", "method": {"name": "r²SCAN", "program": "The DFT code and BoltzTraP2 26.3.1", "known_error": "In our tests on 28 metals, its plasma frequencies missed the measured ones by 13% in the median and were mostly too high, most of all in the magnets Fe and FeSn, at 1.7 and 2.6 times the measured."}, "notes": ["BoltzTraP2 interpolated the bands from 320 irreducible k-points. The sums over the Fermi surface are at 300 K, without spin–orbit coupling. The plasma frequency is Drude's, unscreened. All electrons are taken to have one mean free path λ, which isn't calculated. Correlations that make electrons heavier are left out.", "These are the figures of the magnetic order that is given, and can change much with that order.", "The remaining notes are on the crystal's structure and ground state.", "r²SCAN puts the magnetic metals Cr, Fe and Co too low in energy beside many of their compounds, so one that has been made can seem unstable, most of all where that element is among its competing phases.", "r²SCAN can give a metal moments that are too large, or that the real one lacks, and can choose the wrong order."], "values": {"plasma_frequency_eV": 2.2, "rms_fermi_velocity_1e5_m_per_s": 2.03, "resistivity_times_mean_free_path_1e-16_ohm_m2": 22.8, "lowest_plasma_frequency_eV": 1.73, "highest_plasma_frequency_eV": 2.59, "resistivity_times_mean_free_path_along_best_axis_1e-16_ohm_m2": 18.0, "resistivity_times_mean_free_path_along_worst_axis_1e-16_ohm_m2": 30.5}, "structure": {"cell": {"a": 4.065, "b": 5.242, "c": 8.161}, "sites": [["Y", "2a", 0, 0, 0], ["Sc", "2a", 0, 0, 0.4122], ["Co", "4d", 0, 0.2845, 0.7091], ["Al", "2b", 0, 0.5, 0.2048]], "relaxed_in": "r²SCAN", "starting_structure": "a calculated one from the Open Quantum Materials Database"}, "ground_state": {"method": "r²SCAN", "program": "dft", "energy_above_hull_meV_per_atom": 60, "magnetic_order": "antiferromagnetic"}, "notes_on_the_results": {"notes": ["The plasma frequency is 2.59 eV along a, 2.19 along c and 1.73 along b, with a root mean square of 2.20. On their own k-mesh, these sums have 0.78 states per eV and atom at the Fermi level.", "The resistivity times λ is 18.0 × 10⁻¹⁶ Ω m² along a, 23.0 along c and 30.5 along b, with a harmonic mean of 22.8."]}, "run_times": {"this_property": ["r²SCAN single point with band energies, 3 runs (10 atoms, 576 k-points, spin-polarised): from 50 s (bands at 111 k-points) to 71 s (bands at 320 k-points) on 16 vCPUs (AMD EPYC), summing to 2.9 min.", "BoltzTraP2, band interpolation and Boltzmann transport, 2 runs (10 atoms, 14 bands): 5 s (111 irreducible k-points) and 5 s (320 irreducible k-points) on 4 vCPUs (AMD EPYC).", "Together these used 47 vCPU-minutes."]}}